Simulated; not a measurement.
{"series": "O K edges: added H atoms in amorphous In–Ga–Zn oxides with In:Ga = 3:1", "what_changes": "Zn's share of the cations, and the rate of cooling where the members' names differ in it", "about": "These values are gathered from the members' own records, and the series may have further members that aren't given here. A pair of members is compared in the methods that have both. The methods disagree on it if two put it in opposite orders, each by more than any stated margin, and it's otherwise too close to tell if one is within that margin. Signs are counted likewise. A percentage is null where the mean size is within the margin. Agreement between methods doesn't show that they're right.", "quantities": [{"quantity": "the mean over a film of the change from the perfect film in the edge of a hydroxyl's O at charge +1, in eV", "methods_and_checks": ["Plane-wave PAW DFT in VASP 6.6.1, with the potentials In_d, Ga_d_GW, Zn, O and H, at 450 eV, in a periodic amorphous cell of about 72 metal atoms, made self-consistent at the one k-point (¼, ¼, ¼). Each run begins with a rough one in PBEsol, which in a charged cell gives a BRMIX warning, as it starts from neutral atoms. Every run is a single point at a structure that r²SCAN relaxed in our DFT code, in a cell that a learned potential had quenched. A defect's structure is a minimum from a search about one site. It needn't be the lowest there, nor its charge the stable one. The cell has one defect for about 100 O, and a uniform background cancels any charge. Its O are matched to the perfect film's by the least movement, which also names any vacant site, and a distance from the defect is from the nearest of that site and its H. The O K edge is the absorption of X-rays by one O's 1s electron, in the dipole approximation, as the mean of three polarisations. The cell is made self-consistent, without spin, with a whole 1s electron or half of one taken from that O and from the cell, in the meta-GGA r²SCAN or LAK. With that density held, the empty levels are found at four special k-points. A line's energy is its level, plus the cost in total energy of the whole hole in the same functional, plus one constant for each method, which puts crystalline ZnO's highest peak at 537.6 eV, the median of seven published spectra, which span 1.1 eV. Lines are Gaussians, 1 eV wide at half height, and there are no vibrations or excitations of a second electron. Everything is for 528 to 548 eV. The edge is where the cross-section first reaches 0.25 Mb, the mean energy is weighted by it, and a peak is a maximum that stands out by 3% of the highest. An initial-state shift is the depth of r²SCAN's 1s level with no hole, less the mean in the perfect cell. For that, the levels of the half of the atoms that lie furthest from the defect are aligned with the perfect cell's. The O is the hydroxyl's, or at a vacancy the one within 4 Å whose level the vacancy changes most, up or down. It's compared with the O at the same site of the perfect film. A film's spectrum would be the mean over all its O. The initial-state shifts aren't corrected for the charged defect's periodic images or background. In, Ga and Zn count as bonded to O within 2.65, 2.35 and 2.5 Å, and to H within 2.45, 2.2 and 2.25, and H to O within 1.3. At three sites in r²SCAN with a whole hole, a 3×3×3 mesh in place of the four k-points changed the cross-section by 1% on average, and moved the edge and peaks by at most 0.1 eV, though a faint peak can come or go. No larger cell was tried, and no second code has repeated a spectrum. Six measured peaks of crystalline β-Ga₂O₃, In₂O₃ and Mg(OH)₂ were compared with our nearest ones. On the scale that we had fixed beforehand, from the highest peaks of ZnO and MgO, r²SCAN's with a whole hole were 1.0 eV off on average, or 30% of the peaks' spacing, which misses our bar of 15%. That matched different peaks of MgO, so after seeing the spectra we set the scale here on ZnO alone. On it the miss is 0.5 eV (15%) with a whole hole in either functional, which is no fresh test. Half a hole does as well on the oxides, but gives no separate first peak in the hydroxide. The heights weren't checked, and we found no measured spectrum of a film like these or of a defect. Sites with no such form, which can be most of them, give no value. Two sites that lead to one form count once, and a quantity is over those that have it in all its methods. The methods share their atoms, so they can agree on a difference that is only the sample's scatter."], "members": [{"member": "In:Ga:Zn = 3:1:0, cooled at 10 K/ps", "note": "Over 33 values, with a standard error of about 0.05. In 11, the form leaves a lasting rearrangement of the film. In 3, the form lies over another that a wider search found at its site. In 1, the form relaxes to another structure in HSE06.", "r²SCAN, whole hole": 1.93, "r²SCAN, half a hole": 2.05, "LAK, whole hole": 2.03}, {"member": "In:Ga:Zn = 3:1:1, cooled at 10 K/ps", "note": "Over 32 values, with a standard error of about 0.06. In 3, the form lies over another that a wider search found at its site. In 5, the form leaves a lasting rearrangement of the film. In 1, the form relaxes to another structure in HSE06.", "r²SCAN, whole hole": 1.9, "r²SCAN, half a hole": 2.07, "LAK, whole hole": 1.98}, {"member": "In:Ga:Zn = 3:1:2, cooled at 10 K/ps", "note": "Over 29 values, with a standard error of about 0.08. In 4, the form leaves a lasting rearrangement of the film. In 2, the form lies over another that a wider search found at its site. In 2, the form relaxes to another structure in HSE06.", "r²SCAN, whole hole": 1.95, "r²SCAN, half a hole": 2.14, "LAK, whole hole": 2.04}], "agreement": {"margin": 0.11, "all methods": {"on_each_member's_sign": {"agree": 3, "disagree": 0}, "on_each_pair's_order": {"agree": 0, "disagree": 0, "too_close_to_tell": 3}}, "r²SCAN, half a hole against r²SCAN, whole hole": {"on_each_member's_sign": {"agree": 3, "disagree": 0}, "on_each_pair's_order": {"agree": 0, "disagree": 0, "too_close_to_tell": 3}, "mean_difference": 0.16, "mean_absolute_difference_as_percent_of_the_mean_size": 8.3, "mean_absolute_difference_in_changes_between_members_as_percent_of_their_mean_size": null}, "LAK, whole hole against r²SCAN, whole hole": {"on_each_member's_sign": {"agree": 3, "disagree": 0}, "on_each_pair's_order": {"agree": 0, "disagree": 0, "too_close_to_tell": 3}, "mean_difference": 0.09, "mean_absolute_difference_as_percent_of_the_mean_size": 4.7, "mean_absolute_difference_in_changes_between_members_as_percent_of_their_mean_size": null}}}, {"quantity": "the mean over a film of the change from the perfect film in the mean energy of a hydroxyl's O at charge +1, in eV", "methods_and_checks": ["Plane-wave PAW DFT in VASP 6.6.1, with the potentials In_d, Ga_d_GW, Zn, O and H, at 450 eV, in a periodic amorphous cell of about 72 metal atoms, made self-consistent at the one k-point (¼, ¼, ¼). Each run begins with a rough one in PBEsol, which in a charged cell gives a BRMIX warning, as it starts from neutral atoms. Every run is a single point at a structure that r²SCAN relaxed in our DFT code, in a cell that a learned potential had quenched. A defect's structure is a minimum from a search about one site. It needn't be the lowest there, nor its charge the stable one. The cell has one defect for about 100 O, and a uniform background cancels any charge. Its O are matched to the perfect film's by the least movement, which also names any vacant site, and a distance from the defect is from the nearest of that site and its H. The O K edge is the absorption of X-rays by one O's 1s electron, in the dipole approximation, as the mean of three polarisations. The cell is made self-consistent, without spin, with a whole 1s electron or half of one taken from that O and from the cell, in the meta-GGA r²SCAN or LAK. With that density held, the empty levels are found at four special k-points. A line's energy is its level, plus the cost in total energy of the whole hole in the same functional, plus one constant for each method, which puts crystalline ZnO's highest peak at 537.6 eV, the median of seven published spectra, which span 1.1 eV. Lines are Gaussians, 1 eV wide at half height, and there are no vibrations or excitations of a second electron. Everything is for 528 to 548 eV. The edge is where the cross-section first reaches 0.25 Mb, the mean energy is weighted by it, and a peak is a maximum that stands out by 3% of the highest. An initial-state shift is the depth of r²SCAN's 1s level with no hole, less the mean in the perfect cell. For that, the levels of the half of the atoms that lie furthest from the defect are aligned with the perfect cell's. The O is the hydroxyl's, or at a vacancy the one within 4 Å whose level the vacancy changes most, up or down. It's compared with the O at the same site of the perfect film. A film's spectrum would be the mean over all its O. The initial-state shifts aren't corrected for the charged defect's periodic images or background. In, Ga and Zn count as bonded to O within 2.65, 2.35 and 2.5 Å, and to H within 2.45, 2.2 and 2.25, and H to O within 1.3. At three sites in r²SCAN with a whole hole, a 3×3×3 mesh in place of the four k-points changed the cross-section by 1% on average, and moved the edge and peaks by at most 0.1 eV, though a faint peak can come or go. No larger cell was tried, and no second code has repeated a spectrum. Six measured peaks of crystalline β-Ga₂O₃, In₂O₃ and Mg(OH)₂ were compared with our nearest ones. On the scale that we had fixed beforehand, from the highest peaks of ZnO and MgO, r²SCAN's with a whole hole were 1.0 eV off on average, or 30% of the peaks' spacing, which misses our bar of 15%. That matched different peaks of MgO, so after seeing the spectra we set the scale here on ZnO alone. On it the miss is 0.5 eV (15%) with a whole hole in either functional, which is no fresh test. Half a hole does as well on the oxides, but gives no separate first peak in the hydroxide. The heights weren't checked, and we found no measured spectrum of a film like these or of a defect. Sites with no such form, which can be most of them, give no value. Two sites that lead to one form count once, and a quantity is over those that have it in all its methods. The methods share their atoms, so they can agree on a difference that is only the sample's scatter."], "members": [{"member": "In:Ga:Zn = 3:1:0, cooled at 10 K/ps", "note": "Over 33 values, with a standard error of about 0.04. In 11, the form leaves a lasting rearrangement of the film. In 3, the form lies over another that a wider search found at its site. In 1, the form relaxes to another structure in HSE06.", "r²SCAN, whole hole": 0.97, "r²SCAN, half a hole": 1.44, "LAK, whole hole": 0.98}, {"member": "In:Ga:Zn = 3:1:1, cooled at 10 K/ps", "note": "Over 32 values, with a standard error of about 0.04. In 3, the form lies over another that a wider search found at its site. In 5, the form leaves a lasting rearrangement of the film. In 1, the form relaxes to another structure in HSE06.", "r²SCAN, whole hole": 0.98, "r²SCAN, half a hole": 1.45, "LAK, whole hole": 1.0}, {"member": "In:Ga:Zn = 3:1:2, cooled at 10 K/ps", "note": "Over 29 values, with a standard error of about 0.04. In 4, the form leaves a lasting rearrangement of the film. In 2, the form lies over another that a wider search found at its site. In 2, the form relaxes to another structure in HSE06.", "r²SCAN, whole hole": 0.95, "r²SCAN, half a hole": 1.45, "LAK, whole hole": 0.97}], "agreement": {"margin": 0.06, "all methods": {"on_each_member's_sign": {"agree": 3, "disagree": 0}, "on_each_pair's_order": {"agree": 0, "disagree": 0, "too_close_to_tell": 3}}, "r²SCAN, half a hole against r²SCAN, whole hole": {"on_each_member's_sign": {"agree": 3, "disagree": 0}, "on_each_pair's_order": {"agree": 0, "disagree": 0, "too_close_to_tell": 3}, "mean_difference": 0.48, "mean_absolute_difference_as_percent_of_the_mean_size": 49.7, "mean_absolute_difference_in_changes_between_members_as_percent_of_their_mean_size": null}, "LAK, whole hole against r²SCAN, whole hole": {"on_each_member's_sign": {"agree": 3, "disagree": 0}, "on_each_pair's_order": {"agree": 0, "disagree": 0, "too_close_to_tell": 3}, "mean_difference": 0.0167, "mean_absolute_difference_as_percent_of_the_mean_size": 1.7, "mean_absolute_difference_in_changes_between_members_as_percent_of_their_mean_size": null}}}, {"quantity": "the mean over a film of the edge of a hydroxyl's O at charge +1, in eV", "methods_and_checks": ["Plane-wave PAW DFT in VASP 6.6.1, with the potentials In_d, Ga_d_GW, Zn, O and H, at 450 eV, in a periodic amorphous cell of about 72 metal atoms, made self-consistent at the one k-point (¼, ¼, ¼). Each run begins with a rough one in PBEsol, which in a charged cell gives a BRMIX warning, as it starts from neutral atoms. Every run is a single point at a structure that r²SCAN relaxed in our DFT code, in a cell that a learned potential had quenched. A defect's structure is a minimum from a search about one site. It needn't be the lowest there, nor its charge the stable one. The cell has one defect for about 100 O, and a uniform background cancels any charge. Its O are matched to the perfect film's by the least movement, which also names any vacant site, and a distance from the defect is from the nearest of that site and its H. The O K edge is the absorption of X-rays by one O's 1s electron, in the dipole approximation, as the mean of three polarisations. The cell is made self-consistent, without spin, with a whole 1s electron or half of one taken from that O and from the cell, in the meta-GGA r²SCAN or LAK. With that density held, the empty levels are found at four special k-points. A line's energy is its level, plus the cost in total energy of the whole hole in the same functional, plus one constant for each method, which puts crystalline ZnO's highest peak at 537.6 eV, the median of seven published spectra, which span 1.1 eV. Lines are Gaussians, 1 eV wide at half height, and there are no vibrations or excitations of a second electron. Everything is for 528 to 548 eV. The edge is where the cross-section first reaches 0.25 Mb, the mean energy is weighted by it, and a peak is a maximum that stands out by 3% of the highest. An initial-state shift is the depth of r²SCAN's 1s level with no hole, less the mean in the perfect cell. For that, the levels of the half of the atoms that lie furthest from the defect are aligned with the perfect cell's. The O is the hydroxyl's, or at a vacancy the one within 4 Å whose level the vacancy changes most, up or down. It's compared with the O at the same site of the perfect film. A film's spectrum would be the mean over all its O. The initial-state shifts aren't corrected for the charged defect's periodic images or background. In, Ga and Zn count as bonded to O within 2.65, 2.35 and 2.5 Å, and to H within 2.45, 2.2 and 2.25, and H to O within 1.3. At three sites in r²SCAN with a whole hole, a 3×3×3 mesh in place of the four k-points changed the cross-section by 1% on average, and moved the edge and peaks by at most 0.1 eV, though a faint peak can come or go. No larger cell was tried, and no second code has repeated a spectrum. Six measured peaks of crystalline β-Ga₂O₃, In₂O₃ and Mg(OH)₂ were compared with our nearest ones. On the scale that we had fixed beforehand, from the highest peaks of ZnO and MgO, r²SCAN's with a whole hole were 1.0 eV off on average, or 30% of the peaks' spacing, which misses our bar of 15%. That matched different peaks of MgO, so after seeing the spectra we set the scale here on ZnO alone. On it the miss is 0.5 eV (15%) with a whole hole in either functional, which is no fresh test. Half a hole does as well on the oxides, but gives no separate first peak in the hydroxide. The heights weren't checked, and we found no measured spectrum of a film like these or of a defect. Sites with no such form, which can be most of them, give no value. Two sites that lead to one form count once, and a quantity is over those that have it in all its methods. The methods share their atoms, so they can agree on a difference that is only the sample's scatter."], "members": [{"member": "In:Ga:Zn = 3:1:0, cooled at 10 K/ps", "note": "Over 33 values, with a standard error of about 0.07. In 11, the form leaves a lasting rearrangement of the film. In 3, the form lies over another that a wider search found at its site. In 1, the form relaxes to another structure in HSE06.", "r²SCAN, whole hole": 533.4, "r²SCAN, half a hole": 533.38, "LAK, whole hole": 533.47}, {"member": "In:Ga:Zn = 3:1:1, cooled at 10 K/ps", "note": "Over 32 values, with a standard error of about 0.07. In 3, the form lies over another that a wider search found at its site. In 5, the form leaves a lasting rearrangement of the film. In 1, the form relaxes to another structure in HSE06.", "r²SCAN, whole hole": 533.3, "r²SCAN, half a hole": 533.34, "LAK, whole hole": 533.33}, {"member": "In:Ga:Zn = 3:1:2, cooled at 10 K/ps", "note": "Over 29 values, with a standard error of about 0.07. In 4, the form leaves a lasting rearrangement of the film. In 2, the form lies over another that a wider search found at its site. In 2, the form relaxes to another structure in HSE06.", "r²SCAN, whole hole": 533.44, "r²SCAN, half a hole": 533.5, "LAK, whole hole": 533.48}], "agreement": {"margin": 0.1, "all methods": {"on_each_member's_sign": {"agree": 3, "disagree": 0}, "on_each_pair's_order": {"agree": 1, "disagree": 0, "too_close_to_tell": 2}}, "r²SCAN, half a hole against r²SCAN, whole hole": {"on_each_member's_sign": {"agree": 3, "disagree": 0}, "on_each_pair's_order": {"agree": 1, "disagree": 0, "too_close_to_tell": 2}, "mean_difference": 0.0267, "mean_absolute_difference_as_percent_of_the_mean_size": 0.0, "mean_absolute_difference_in_changes_between_members_as_percent_of_their_mean_size": null}, "LAK, whole hole against r²SCAN, whole hole": {"on_each_member's_sign": {"agree": 3, "disagree": 0}, "on_each_pair's_order": {"agree": 1, "disagree": 0, "too_close_to_tell": 2}, "mean_difference": 0.0467, "mean_absolute_difference_as_percent_of_the_mean_size": 0.0, "mean_absolute_difference_in_changes_between_members_as_percent_of_their_mean_size": null}}}, {"quantity": "the mean over a film of the mean energy of a hydroxyl's O at charge +1, in eV", "methods_and_checks": ["Plane-wave PAW DFT in VASP 6.6.1, with the potentials In_d, Ga_d_GW, Zn, O and H, at 450 eV, in a periodic amorphous cell of about 72 metal atoms, made self-consistent at the one k-point (¼, ¼, ¼). Each run begins with a rough one in PBEsol, which in a charged cell gives a BRMIX warning, as it starts from neutral atoms. Every run is a single point at a structure that r²SCAN relaxed in our DFT code, in a cell that a learned potential had quenched. A defect's structure is a minimum from a search about one site. It needn't be the lowest there, nor its charge the stable one. The cell has one defect for about 100 O, and a uniform background cancels any charge. Its O are matched to the perfect film's by the least movement, which also names any vacant site, and a distance from the defect is from the nearest of that site and its H. The O K edge is the absorption of X-rays by one O's 1s electron, in the dipole approximation, as the mean of three polarisations. The cell is made self-consistent, without spin, with a whole 1s electron or half of one taken from that O and from the cell, in the meta-GGA r²SCAN or LAK. With that density held, the empty levels are found at four special k-points. A line's energy is its level, plus the cost in total energy of the whole hole in the same functional, plus one constant for each method, which puts crystalline ZnO's highest peak at 537.6 eV, the median of seven published spectra, which span 1.1 eV. Lines are Gaussians, 1 eV wide at half height, and there are no vibrations or excitations of a second electron. Everything is for 528 to 548 eV. The edge is where the cross-section first reaches 0.25 Mb, the mean energy is weighted by it, and a peak is a maximum that stands out by 3% of the highest. An initial-state shift is the depth of r²SCAN's 1s level with no hole, less the mean in the perfect cell. For that, the levels of the half of the atoms that lie furthest from the defect are aligned with the perfect cell's. The O is the hydroxyl's, or at a vacancy the one within 4 Å whose level the vacancy changes most, up or down. It's compared with the O at the same site of the perfect film. A film's spectrum would be the mean over all its O. The initial-state shifts aren't corrected for the charged defect's periodic images or background. In, Ga and Zn count as bonded to O within 2.65, 2.35 and 2.5 Å, and to H within 2.45, 2.2 and 2.25, and H to O within 1.3. At three sites in r²SCAN with a whole hole, a 3×3×3 mesh in place of the four k-points changed the cross-section by 1% on average, and moved the edge and peaks by at most 0.1 eV, though a faint peak can come or go. No larger cell was tried, and no second code has repeated a spectrum. Six measured peaks of crystalline β-Ga₂O₃, In₂O₃ and Mg(OH)₂ were compared with our nearest ones. On the scale that we had fixed beforehand, from the highest peaks of ZnO and MgO, r²SCAN's with a whole hole were 1.0 eV off on average, or 30% of the peaks' spacing, which misses our bar of 15%. That matched different peaks of MgO, so after seeing the spectra we set the scale here on ZnO alone. On it the miss is 0.5 eV (15%) with a whole hole in either functional, which is no fresh test. Half a hole does as well on the oxides, but gives no separate first peak in the hydroxide. The heights weren't checked, and we found no measured spectrum of a film like these or of a defect. Sites with no such form, which can be most of them, give no value. Two sites that lead to one form count once, and a quantity is over those that have it in all its methods. The methods share their atoms, so they can agree on a difference that is only the sample's scatter."], "members": [{"member": "In:Ga:Zn = 3:1:0, cooled at 10 K/ps", "note": "Over 33 values, with a standard error of about 0.06. In 11, the form leaves a lasting rearrangement of the film. In 3, the form lies over another that a wider search found at its site. In 1, the form relaxes to another structure in HSE06.", "r²SCAN, whole hole": 539.3, "r²SCAN, half a hole": 539.94, "LAK, whole hole": 539.3}, {"member": "In:Ga:Zn = 3:1:1, cooled at 10 K/ps", "note": "Over 32 values, with a standard error of about 0.05. In 3, the form lies over another that a wider search found at its site. In 5, the form leaves a lasting rearrangement of the film. In 1, the form relaxes to another structure in HSE06.", "r²SCAN, whole hole": 539.33, "r²SCAN, half a hole": 539.96, "LAK, whole hole": 539.32}, {"member": "In:Ga:Zn = 3:1:2, cooled at 10 K/ps", "note": "Over 29 values, with a standard error of about 0.06. In 4, the form leaves a lasting rearrangement of the film. In 2, the form lies over another that a wider search found at its site. In 2, the form relaxes to another structure in HSE06.", "r²SCAN, whole hole": 539.32, "r²SCAN, half a hole": 539.98, "LAK, whole hole": 539.31}], "agreement": {"margin": 0.08, "all methods": {"on_each_member's_sign": {"agree": 3, "disagree": 0}, "on_each_pair's_order": {"agree": 0, "disagree": 0, "too_close_to_tell": 3}}, "r²SCAN, half a hole against r²SCAN, whole hole": {"on_each_member's_sign": {"agree": 3, "disagree": 0}, "on_each_pair's_order": {"agree": 0, "disagree": 0, "too_close_to_tell": 3}, "mean_difference": 0.643, "mean_absolute_difference_as_percent_of_the_mean_size": 0.1, "mean_absolute_difference_in_changes_between_members_as_percent_of_their_mean_size": null}, "LAK, whole hole against r²SCAN, whole hole": {"on_each_member's_sign": {"agree": 3, "disagree": 0}, "on_each_pair's_order": {"agree": 0, "disagree": 0, "too_close_to_tell": 3}, "mean_difference": -0.00667, "mean_absolute_difference_as_percent_of_the_mean_size": 0.0, "mean_absolute_difference_in_changes_between_members_as_percent_of_their_mean_size": null}}}]}